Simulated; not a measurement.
{"formula": "Hf2Zn", "space_group": "I4/mmm", "property": "electric field gradients and quadrupole couplings", "method": {"name": "r²SCAN", "program": "dft", "known_error": "In our tests on 74 crystals, 83 quadrupole couplings of various elements lay typically 10% from the measured ones, and within 25% four times in five, though small ones can be far off."}, "notes": ["The gradients are for atoms at rest. Vzz is the tensor's principal value of largest size. A coupling is the size of eQVzz/h, for the isotope's tabulated quadrupole moment Q (Stone, IAEA, INDC(NDS)-0833, 2021).", "Spin–orbit coupling is left out, which can move the gradients at and beside Hf. In our tests it moved some heavy elements' by next to nothing, and Bi's in Bi₂Se₃ by over half."], "caution": "Some of these results are doubtful; see the notes after them.", "structure": {"cell": {"a": 3.234, "c": 11.2}, "sites": [["Hf", "4e", 0, 0, 0.3416], ["Zn", "2a", 0, 0, 0]], "relaxed_in": "r²SCAN", "starting_structure": "a calculated one from the Materials Project"}, "values": {"sites": {"Hf": {"Vzz_1e21_V_per_m2": 1.6, "asymmetry": 0.0, "isotope": "177Hf", "quadrupole_coupling_size_MHz": 130, "highest_NQR_line_MHz": 27.9}, "Zn": {"Vzz_1e21_V_per_m2": -1.22, "asymmetry": 0.0, "Vzz_axis": "along c", "isotope": "67Zn", "quadrupole_coupling_size_MHz": 3.61, "highest_NQR_line_MHz": 1.08}}}, "ground_state": {"method": "r²SCAN", "program": "dft", "energy_above_hull_meV_per_atom": 0, "magnetic_order": "none"}, "notes_on_the_results": {"notes": ["At Hf, a coarser mesh of k-points may change the gradient by up to a quarter, or by 0.04 × 10²¹ V/m² where it is small."]}, "run_times": {"this_property": ["r²SCAN single point with electric field gradients (3 atoms, 18,000 k-points): 10 s on 16 vCPUs (AMD EPYC).", "r²SCAN single point with electric field gradients (3 atoms, 7,776 k-points): 12 s on 4 vCPUs (AMD EPYC).", "Together these used 3.5 vCPU-minutes."]}}